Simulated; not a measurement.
{"formula": "YCu4Ga", "space_group": "F-43m", "property": "band gap", "method": {"name": "HSE06, without phonons or spin–orbit coupling", "program": "dft", "known_error": "In our tests HSE06 closed several narrow gaps, of up to 0.3 eV, and an optical one of 0.75 eV. A zero can also be false where the real crystal has a lower symmetry."}, "caution": "The crystal's structure or ground state is in some doubt; see the notes after the results.", "structure": {"cell": {"a": 7.049}, "sites": [["Y", "4a", 0, 0, 0], ["Cu", "16e", 0.6243, 0.6243, 0.6243], ["Ga", "4c", 0.25, 0.25, 0.25]], "relaxed_in": "r²SCAN", "starting_structure": "a calculated one from the Alexandria database"}, "values": {"band_gap_eV": 0.0}, "ground_state": {"method": "r²SCAN", "program": "dft", "energy_above_hull_meV_per_atom": 42, "band_gap_eV": 0.0, "magnetic_order": "none"}, "notes_on_the_results": {"notes": ["The bands touch, cross or nearly do, so any gap is under 0.05 eV.", "The band edges aren't followed once the gap has closed, so how far the bands overlap or have crossed is unknown.", "The remaining notes are on the crystal's structure and ground state.", "The crystal lies 42 meV per atom above another structure of this formula, one built by analogy with a form of CeCu₄Ga, in space group Cmmm.", "The ground state's bands, in r²SCAN, touch or overlap only slightly, and that functional can close a real gap."]}, "run_times": {"this_property": ["HSE06 single point with band energies (6 atoms, 6×6×6 k-mesh, bands at 3 k-points): 21 s on 16 vCPUs (Intel Xeon)."]}}